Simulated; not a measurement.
{"formula": "Ba2MgBiSb", "space_group": "Cmc2_1", "property": "point defect", "of": {"defect": "Mg vacancy"}, "method": {"name": "DD-RSH-CAM supercell at one k-point, with the atoms held where r²SCAN+rVV10 left them after a search in PBEsol, and corrected for its size", "program": "VASP 6.6.1, with our DFT code for the band gap and the permittivities, and pydefect 0.10.1 for the correction"}, "notes": ["Charges from +4 to −2 were calculated, in a supercell of 50 atoms whose images lie 12.8 Å apart. There, at one mean-value k-point, away from Γ, VASP relaxed 31 defect structures with PBEsol, and then, with r²SCAN+rVV10, the best at each charge that the defect held. A relaxation stops, often at its first step in the second functional, once it is predicted to gain under 4 meV more in the first or 8 meV in the second, and that gain is counted. One that runs out of steps may have up to 50 meV left. The size correction (after Kumagai and Oba) uses a static permittivity of 15.3 to 15.9 by axis.", "The remaining notes are on the crystal's structure and ground state.", "The ground state's two gaps alone don't show whether spin–orbit coupling has inverted the bands.", "Without spin–orbit coupling, the gap in r²SCAN+rVV10 of a compound of Pb, Bi or Po can be far wider than the real one, as it is in PbTe and Bi₂Te₃.", "With spin–orbit coupling a gap in r²SCAN+rVV10 is usually too narrow, unless the bands are inverted, so it needn't be nearer the real one than the gap without."], "caution": "Some of these results are doubtful; see the notes after them.", "values": {"host_band_gap_eV": 1.25, "further_charges_may_be_stable": true}, "structure": {"cell": {"a": 4.957, "b": 18.597, "c": 8.423}, "sites": [["Ba", "4a", 0, 0.033, 0], ["Ba", "4a", 0, 0.2022, 0.3171], ["Mg", "4a", 0, 0.4085, 0.145], ["Bi", "4a", 0, 0.1693, 0.7258], ["Sb", "4a", 0, 0.44, 0.7946]], "relaxed_in": "r²SCAN+rVV10", "starting_structure": "a calculated one from the Open Quantum Materials Database"}, "ground_state": {"method": "r²SCAN+rVV10", "program": "our DFT code", "energy_above_hull_meV_per_atom": 5, "magnetic_order": "none"}, "notes_on_the_results": {"notes": ["VASP then ran DD-RSH-CAM on eight of the defect's structures and on the perfect cell, with the atoms held. Those are the states that were stable in r²SCAN or might become so, and the hybrid hasn't tested any other charge. The valence-band top is the perfect cell's highest level, moved by r²SCAN's step from its k-point to the true top, and the gap of 1.3 eV is DD-RSH-CAM's by our DFT code. These values leave out spin–orbit coupling, which narrows the ground state's gap by 0.30 eV. DD-RSH-CAM's share of exact exchange falls from 100% at short range to 11% at long range, which is the inverse of the crystal's electronic permittivity, and is half way between at 0.4 Å.", "As the Fermi level rises through the gap, the defect's charge goes from +3 to +2, then −1, then −2. (+3/+2) lies 0.20 eV above the valence-band top and 1.05 eV below the conduction-band bottom. (+2/−1) lies 0.22 eV above the valence-band top and 1.03 eV below the conduction-band bottom. It takes more than one electron at once, but there the charge +1 lies 0.01 eV higher and 0 lies 0.09 eV higher, so near that a negative U isn't shown. (−1/−2) lies 0.38 eV above the valence-band top and 0.87 eV below the conduction-band bottom.", "Counting from the valence-band top, the study from r²SCAN+rVV10's energies, in HSE06's gap of 1.2 eV, has (+3/−1) unsettled at 0.08 eV; (−1/−2) at 0.35 eV. That puts (−1/−2) 0.84 eV below HSE06's conduction-band bottom. That study's energy at a charge of −1 isn't plain r²SCAN's, whose self-interaction tends to spread a carrier. The trapped hole's energy is taken from its orbital, as calculated in the same structure without that carrier. Not all of that study's levels are settled.", "At a charge of −2, its 2 nearest Bi (at first 2.95 Å away) move about 0.05 Å outwards, and its 2 nearest Sb (at first 3.01 to 3.09 Å away) move about 0.25 Å outwards. At a charge of −1, with one unpaired electron and 57% of the atoms' spin on one Bi, its 2 nearest Bi (at first 2.95 Å away) move about 0.05 Å outwards, and its 2 nearest Sb (at first 3.01 to 3.09 Å away) move about 0.2 Å outwards. At a charge of +2, one Bi atom nearby moves 2.9 Å, into the empty site, and then has 2 Sb at 3.13 to 3.19 Å, 1 Bi at 3.18 Å and 2 Ba at 3.55 to 3.71 Å. At a charge of +3, with one unpaired electron, one Bi atom nearby moves 2.8 Å, into the empty site, and then has 2 Sb at 3.08 to 3.12 Å, 1 Bi at 3.11 Å and 2 Ba at 3.66 to 3.72 Å.", "With self-interaction taken out, the study in r²SCAN traps a hole 0.35 eV from the valence-band top, at a charge of −1. Methods can differ by half an eV or more on such a carrier, even on one structure.", "At a charge of 0 or above, the vacancy's holes can bond the anions around it in many ways. So further starting structures brought those anions together, or moved one towards the empty site. The most promising new structures, if any, were also relaxed in r²SCAN+rVV10, and count where it finds them clearly lower. A still lower one isn't ruled out. That near the valence-band top, and at so high a charge, (+3/+2) and (+2/−1) may not lie in the gap at all, given the error of the correction for the cell's size.", "At a charge of +2 and +3 it has in effect become Bi on Mg's site beside a vacancy of Bi. No barrier to that change was calculated, so a plain vacancy may persist, with other levels. Only the nearest neighbours are listed, so longer bonds may be left out.", "Another form of this crystal is 1 meV per atom lower, so this one may be unstable to a distortion that this supercell can't hold."], "on_the_method": {"known_error": "This sort of defect wasn't checked systematically, but donors' levels deeper than 0.1 eV were 0.4 eV from measured ones on average, and anion vacancies' 0.2 eV."}}, "run_times": {"this_property": ["Our DFT code, r²SCAN DFPT permittivity and Born charges with their ground state (10 atoms, 60 k-points, 225-point k-mesh for the density and further k-points of its own for the field's response): 76 s on 16 vCPUs (AMD EPYC).", "Our DFT code, RPA@r²SCAN dielectric matrix at one q-point with its ground state (10 atoms, 3 k-points, 1,620 empty bands, 150 eV screening cutoff): 76 s on 16 vCPUs (AMD EPYC).", "Our DFT code, DD-RSH-CAM single point (10 atoms, 48 k-points): 94 s on 32 vCPUs (AMD EPYC).", "Our DFT code, DD-RSH-CAM's screened stand-in single point with band energies (10 atoms, 48 k-points, bands at 2 k-points): 2.0 min on 32 vCPUs (AMD EPYC).", "Our DFT code, r²SCAN single point, 2 runs (10 atoms): 15 s (24 k-points) and 37 s (144 k-points) on 4 vCPUs (AMD EPYC).", "Our DFT code, r²SCAN single point with band energies, 2 runs (10 atoms, 24 k-points): 18 s (bands at 9 k-points) and 37 s (bands at 47 k-points) on 4 vCPUs (AMD EPYC).", "Our DFT code, HSE06 single point with band energies (10 atoms, 48 k-points, bands at 2 k-points): 1.8 min on 32 vCPUs (AMD EPYC).", "Our DFT code, r²SCAN single point with band energies (10 atoms, 48 k-points, bands at 4 k-points): 18 s on 4 vCPUs (AMD EPYC).", "Our DFT code, r²SCAN DFPT Γ-point phonons, permittivity and Born charges with their ground state (10 atoms, 60 k-points, 225-point k-mesh for the density and further k-points of its own for the field's response): 2.5 min on 16 vCPUs (AMD EPYC).", "pydefect, finite-size charge corrections, 39 runs: 2 to 6 s each on 4 vCPUs, summing to 92 s.", "Its runs, timed or not, include those on the perfect crystal, and the semilocal search for the defect's structures."]}}